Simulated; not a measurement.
{"material": "amorphous SiO₂/largely crystalline HfO₂ with an oxide layer of 75% Mo and 25% Pa", "family": "dipole layers between amorphous silica and largely crystalline hafnia", "design": {"dopant": "Pa", "codopant": "Mo", "share": 75}, "added_cations_1e14_per_cm2": {"Mo": 5.44, "Pa": 1.81}, "method": "Learned potentials made this structure. NEP89 quenched the two films, and PET-MAD relaxed them, and then, with every mass set to 25 u, melted the middle of the stack at 5000 K, held it at 3200 K for 4.5 ps, cooled it to 1400 K in 9 ps and then to 100 K, and relaxed it. r²SCAN at 500 eV (PAW, Γ point, dipole correction) then relaxed it for up to 12 steps, towards 0.12 eV/Å. Atoms tagged 0 stayed where the potentials put them, and those tagged 2 moved as one body. The undoped stacks' and crystalline oxides' values were calculated beforehand in the DFT code, with the same PAW files. A threshold shift is the vacuum step of a blank, which is the same stack with a layer of HfO₂, less this stack's.", "check_against_measurements": "This method missed its check: for six elements, differences between mean shifts were 0.32 V off, where 0.25 was allowed and predicting no change gives 0.44. That supports a large change's direction, and not its size. The other quantities are unchecked. No measured shift was compared for Mo. No measured shift was compared for Pa.", "limits": "There is no silicon channel, gate metal or fixed charge, and the layer was put at the interface by hand. The potentials have no explicit long-range electrostatics. PET-MAD's energies favour large dipoles more than r²SCAN's do, so it probably exaggerates differences between layers. The slab's free faces can set its gap. The melt's height is fixed by an assumed volume for each oxide, which the added thickness mostly repeats.", "note": "This is one small glass. Its step scatters from glass to glass by 0.6 to 1.2 V, depending on the layer, so only the mean of many is a prediction. A state's shares are as the DFT code divides it among the atoms, and another division would give other shares.", "zero_of_the_shifts": "The blank only adds HfO₂ to HfO₂, which should shift nothing, yet its vacuum step lies 0.26 ± 0.05 V from that of the stack with no layer, for an unknown cause. So the zero of these shifts is unsure by about that much, and those from the blank were mostly more negative than the measured ones. This layer's mean shift is negative from the blank and positive from the stack with no layer, so the calculation doesn't show which way it moves a threshold.", "threshold_shift_of_all_cells_V": {"mean": -0.238, "standard_error": 0.08, "cells": 124, "mean_from_the_stack_with_no_layer": 0.026}, "r2SCAN": {"vacuum_step_hafnia_less_silica_eV": 0.897, "slab_gap_eV": 1.513, "highest_filled_state_shares": {"Si": 0.0, "O": 0.95, "Hf": 0.05, "Mo": 0.0, "Pa": 0.0}, "lowest_empty_state_shares": {"Si": 0.01, "O": 0.35, "Hf": 0.01, "Mo": 0.53, "Pa": 0.1}, "threshold_shift_V": -1.293, "largest_force_left_eV_per_angstrom": 0.379, "dopants": {"Mo": {"effective_coordination_number": 4.24, "oxygen_bond_angstrom": 1.815, "share_of_its_oxygens_on_Si": 0.11, "share_of_its_oxygens_on_Hf": 0.54}, "Pa": {"effective_coordination_number": 5.12, "oxygen_bond_angstrom": 2.161, "share_of_its_oxygens_on_Si": 0.18, "share_of_its_oxygens_on_Hf": 0.27}}, "Si_O_Si_bridges": 45, "oxygens_on_one_Si": 6, "O_O_bonds": 0}, "structure_from_the_learned_potentials": {"cell_angstrom": [10.5, 10.5, 32.0], "elements": "Si O O Si Si Si Si O O Si Si O Si O O O O O O Si O O Si O O O O Si O Si O Si O O O O O O Si O O O Si O Si O Si Si O Si O Si Si O O Si O O O O O O O Si O Si O O O O O O O O O O Hf O O O O O O Hf Hf O Hf Hf Hf Hf O Hf O O Hf Hf Hf O O O O O O Hf Hf O O O O O O O Hf O O Hf O O O O O Hf O Hf O O O O O O O Hf O Hf O Hf Hf O O O Hf O Hf Hf Mo Mo O Pa O O Mo O Mo O O O O O O O O O O O Pa O Mo O O O O O O Mo O", "tags": "1110011111001010100011011001101010001010101110000111001010011011011101011112112112111111121112112111212211211121221112212111221212211211211122111111111111111111111111111111111", "positions_angstrom": [[0.474, 3.153, 12.807], [4.316, 4.629, 10.726], [2.786, 8.408, 11.884], [3.596, 3.694, 6.852], [5.059, 10.08, 8.672], [5.901, 7.72, 12.893], [1.913, 5.623, 12.918], [8.563, 0.083, 12.053], [8.528, 4.421, 13.664], [1.53, 8.529, 12.906], [6.963, 6.134, 8.44], [6.933, 4.547, 8.73], [9.667, 9.741, 11.211], [4.485, 0.013, 5.462], [4.766, 5.208, 15.961], [4.47, 0.942, 7.976], [10.013, 2.327, 13.822], [0.477, 1.61, 8.119], [4.698, 9.013, 7.524], [1.615, 8.083, 7.311], [3.516, 5.495, 13.195], [10.222, 5.783, 9.591], [4.222, 6.594, 6.805], [10.32, 3.827, 11.484], [7.809, 3.554, 11.065], [10.227, 4.294, 7.461], [6.672, 10.283, 8.839], [3.956, 9.488, 11.65], [1.459, 1.997, 12.312], [5.058, 1.201, 6.459], [6.047, 4.646, 12.735], [3.952, 9.093, 6.06], [10.119, 0.128, 9.963], [4.401, 7.62, 5.524], [2.312, 8.982, 6.102], [0.42, 6.954, 7.238], [1.185, 7.008, 13.318], [8.428, 6.353, 7.737], [4.314, 3.264, 9.862], [5.656, 6.439, 7.547], [0.39, 9.374, 12.185], [4.059, 3.789, 8.4], [3.006, 1.87, 11.944], [3.244, 2.188, 10.386], [7.169, 3.218, 9.633], [4.502, 2.638, 6.008], [7.608, 0.792, 7.94], [0.862, 3.185, 7.936], [8.03, 2.126, 8.811], [7.935, 7.39, 10.995], [1.765, 9.293, 14.365], [0.646, 4.744, 10.421], [9.959, 5.845, 7.978], [2.048, 3.235, 6.836], [9.172, 8.318, 10.58], [10.395, 0.1, 8.373], [6.969, 7.115, 9.728], [1.39, 3.783, 9.363], [3.802, 5.15, 6.204], [4.478, 9.634, 10.129], [3.393, 0.356, 12.215], [8.996, 0.065, 7.511], [1.201, 4.351, 13.624], [4.706, 5.336, 12.089], [0.916, 9.347, 8.112], [7.66, 4.579, 12.299], [5.747, 2.529, 9.97], [6.781, 9.279, 15.076], [6.688, 1.162, 6.624], [1.742, 5.527, 11.301], [2.917, 7.122, 7.72], [5.146, 6.852, 11.757], [3.895, 2.473, 22.314], [6.952, 3.836, 15.553], [0.289, 3.454, 19.45], [6.745, 0.32, 26.538], [4.979, 3.371, 20.643], [9.2, 3.343, 16.458], [8.675, 6.096, 24.898], [1.0, 8.26, 22.134], [3.06, 1.117, 17.613], [9.939, 4.056, 24.157], [3.268, 2.879, 15.786], [5.749, 6.18, 18.982], [5.097, 9.666, 21.18], [9.777, 8.85, 19.441], [10.111, 0.166, 18.578], [5.351, 6.415, 22.046], [0.126, 2.416, 23.062], [5.273, 5.896, 25.408], [9.059, 7.663, 22.704], [5.587, 2.334, 23.68], [1.426, 0.9, 22.384], [3.586, 9.487, 25.366], [2.686, 0.918, 20.811], [10.319, 6.001, 23.564], [7.612, 7.674, 24.192], [2.001, 5.989, 20.264], [0.305, 0.456, 16.598], [3.858, 10.307, 22.621], [6.657, 4.897, 26.382], [7.09, 2.359, 13.415], [0.377, 7.597, 24.662], [5.505, 9.938, 25.348], [2.524, 7.718, 21.171], [6.565, 8.245, 22.311], [7.419, 2.762, 24.448], [1.32, 3.796, 21.901], [4.023, 4.926, 21.752], [10.257, 5.916, 18.893], [1.997, 2.559, 24.283], [9.151, 10.209, 21.788], [2.749, 0.631, 24.111], [6.071, 7.967, 25.518], [0.326, 8.251, 16.851], [8.294, 8.604, 20.983], [3.655, 7.48, 22.882], [6.391, 0.352, 23.731], [4.631, 4.183, 24.385], [9.295, 2.425, 21.636], [3.519, 6.628, 25.91], [2.854, 4.077, 23.286], [6.461, 2.536, 21.885], [7.834, 1.495, 20.803], [8.554, 9.353, 24.809], [9.898, 0.888, 24.253], [1.113, 0.701, 19.569], [8.91, 2.483, 26.487], [6.271, 5.262, 20.693], [1.846, 5.722, 23.876], [4.466, 1.374, 24.934], [6.872, 5.927, 15.849], [8.018, 1.279, 15.447], [8.187, 1.012, 25.369], [2.173, 6.41, 15.809], [10.223, 9.423, 23.475], [8.312, 4.139, 25.583], [6.35, 6.04, 23.715], [3.109, 9.431, 20.341], [3.189, 2.667, 19.63], [2.469, 7.755, 24.666], [1.464, 9.686, 24.414], [9.218, 7.305, 18.102], [7.324, 3.031, 17.756], [8.6, 2.881, 14.887], [0.369, 9.478, 15.6], [9.838, 5.454, 21.564], [7.014, 0.284, 13.493], [8.212, 5.988, 11.719], [4.884, 7.582, 20.398], [3.609, 2.691, 17.782], [8.408, 9.424, 17.406], [0.52, 4.883, 20.325], [6.051, 7.413, 17.131], [7.146, 5.035, 17.815], [8.652, 1.498, 18.786], [6.14, 6.928, 14.238], [3.751, 6.82, 18.092], [5.413, 2.47, 17.124], [7.614, 7.348, 19.35], [7.264, 8.273, 12.203], [8.527, 6.822, 16.259], [5.291, 0.871, 14.496], [6.708, 2.794, 19.543], [4.967, 2.944, 14.714], [4.709, 4.423, 18.78], [6.747, 9.112, 16.848], [5.098, 9.16, 12.801], [9.468, 9.436, 14.643], [6.997, 10.074, 20.435], [2.347, 4.218, 17.606], [4.768, 0.947, 20.388], [3.928, 2.824, 12.836], [3.233, 5.656, 16.888], [5.713, 10.244, 17.528]]}, "structure_after_r2SCAN": {"cell_angstrom": [10.5, 10.5, 32.0], "elements": "Si O O Si Si Si Si O O Si Si O Si O O O O O O Si O O Si O O O O Si O Si O Si O O O O O O Si O O O Si O Si O Si Si O Si O Si Si O O Si O O O O O O O Si O Si O O O O O O O O O O Hf O O O O O O Hf Hf O Hf Hf Hf Hf O Hf O O Hf Hf Hf O O O O O O Hf Hf O O O O O O O Hf O O Hf O O O O O Hf O Hf O O O O O O O Hf O Hf O Hf Hf O O O Hf O Hf Hf Mo Mo O Pa O O Mo O Mo O O O O O O O O O O O Pa O Mo O O O O O O Mo O", "tags": "1110011111001010100011011001101010001010101110000111001010011011011101011112112112111111121112112111212211211121221112212111221212211211211122111111111111111111111111111111111", "positions_angstrom": [[0.537, 3.223, 12.934], [4.44, 4.769, 10.698], [2.901, 8.651, 12.076], [3.596, 3.694, 6.852], [5.059, 10.08, 8.672], [5.961, 7.816, 12.906], [1.933, 5.743, 12.904], [8.506, 0.052, 12.126], [8.604, 4.503, 13.619], [1.549, 8.69, 12.962], [6.963, 6.134, 8.44], [6.933, 4.547, 8.73], [9.621, 9.781, 11.234], [4.485, 0.013, 5.462], [4.687, 5.278, 15.966], [4.47, 0.942, 7.976], [10.07, 2.466, 14.002], [0.477, 1.61, 8.119], [4.698, 9.013, 7.524], [1.615, 8.083, 7.311], [3.533, 5.615, 13.15], [10.233, 5.759, 9.586], [4.222, 6.594, 6.805], [10.409, 3.767, 11.53], [7.814, 3.501, 11.085], [10.227, 4.294, 7.461], [6.672, 10.283, 8.839], [4.1, 9.661, 11.714], [1.604, 2.075, 12.59], [5.058, 1.201, 6.459], [6.137, 4.793, 12.725], [3.952, 9.093, 6.06], [10.074, 0.149, 9.959], [4.401, 7.62, 5.524], [2.312, 8.982, 6.102], [0.42, 6.954, 7.238], [1.237, 7.145, 13.296], [8.428, 6.353, 7.737], [4.332, 3.371, 9.896], [5.656, 6.439, 7.547], [0.408, 9.451, 12.158], [4.059, 3.789, 8.4], [3.134, 2.055, 12.112], [3.221, 2.421, 10.546], [7.17, 3.216, 9.642], [4.502, 2.638, 6.008], [7.608, 0.792, 7.94], [0.862, 3.185, 7.936], [8.03, 2.126, 8.811], [8.003, 7.355, 10.98], [1.658, 9.466, 14.428], [0.655, 4.73, 10.442], [9.959, 5.845, 7.978], [2.048, 3.235, 6.836], [9.189, 8.347, 10.563], [10.395, 0.1, 8.373], [6.98, 7.114, 9.736], [1.39, 3.783, 9.363], [3.802, 5.15, 6.204], [4.464, 9.686, 10.134], [3.653, 0.569, 12.26], [8.996, 0.065, 7.511], [1.207, 4.511, 13.66], [4.766, 5.449, 12.102], [0.916, 9.347, 8.112], [7.724, 4.603, 12.267], [5.727, 2.558, 9.962], [6.781, 9.45, 15.47], [6.688, 1.162, 6.624], [1.727, 5.579, 11.292], [2.917, 7.122, 7.72], [5.146, 6.991, 11.785], [3.823, 2.775, 22.441], [6.993, 4.126, 15.561], [0.188, 3.775, 19.54], [6.674, 0.622, 26.661], [4.913, 3.644, 20.774], [9.262, 3.772, 16.534], [8.604, 6.398, 25.02], [0.947, 8.533, 22.287], [3.242, 1.256, 17.924], [9.868, 4.358, 24.279], [3.362, 2.87, 15.904], [5.581, 6.456, 19.023], [5.029, 9.972, 21.276], [9.773, 9.135, 19.58], [10.076, 0.473, 18.695], [5.298, 6.737, 22.121], [0.054, 2.712, 23.233], [5.202, 6.198, 25.53], [8.978, 7.976, 22.812], [5.52, 2.637, 23.814], [1.362, 1.212, 22.511], [3.515, 9.79, 25.488], [2.624, 1.229, 20.945], [10.242, 6.306, 23.701], [7.541, 7.976, 24.314], [1.874, 6.276, 20.387], [0.433, 0.602, 16.738], [3.81, 10.625, 22.726], [6.587, 5.2, 26.504], [7.17, 2.37, 13.58], [0.307, 7.899, 24.784], [5.434, 10.241, 25.47], [2.442, 8.007, 21.284], [6.492, 8.544, 22.356], [7.348, 3.065, 24.571], [1.26, 4.083, 22.016], [3.995, 5.206, 21.862], [10.038, 6.217, 19.153], [1.926, 2.862, 24.405], [9.11, 10.493, 21.902], [2.679, 0.933, 24.233], [6.0, 8.269, 25.64], [0.313, 8.332, 16.793], [8.25, 8.961, 21.092], [3.597, 7.766, 22.974], [6.32, 0.654, 23.853], [4.56, 4.485, 24.507], [9.238, 2.727, 21.778], [3.448, 6.93, 26.032], [2.803, 4.389, 23.433], [6.399, 2.871, 22.008], [7.772, 1.843, 20.932], [8.483, 9.656, 24.932], [9.827, 1.19, 24.376], [1.067, 1.029, 19.68], [8.839, 2.786, 26.61], [6.226, 5.633, 20.721], [1.775, 6.024, 23.998], [4.395, 1.676, 25.057], [6.746, 6.179, 15.969], [8.05, 1.605, 15.758], [8.116, 1.314, 25.491], [2.074, 6.462, 15.807], [10.158, 9.711, 23.63], [8.241, 4.441, 25.705], [6.247, 6.37, 23.813], [3.025, 9.742, 20.48], [3.104, 2.981, 19.766], [2.398, 8.057, 24.788], [1.393, 9.988, 24.536], [9.287, 7.642, 18.183], [7.349, 3.304, 17.897], [8.654, 3.151, 15.028], [0.298, 9.688, 15.683], [9.73, 5.713, 21.746], [7.219, 0.334, 13.883], [8.363, 5.907, 11.553], [4.771, 7.863, 20.441], [3.653, 2.877, 17.952], [8.598, 9.754, 17.447], [0.438, 5.123, 20.536], [5.781, 7.554, 17.145], [7.034, 5.283, 17.896], [8.632, 1.808, 18.916], [6.044, 7.117, 14.312], [3.552, 6.916, 18.122], [5.489, 2.684, 17.228], [7.403, 7.977, 19.049], [7.42, 8.105, 12.299], [8.32, 7.218, 16.434], [5.378, 0.973, 14.644], [6.68, 3.131, 19.663], [5.068, 3.013, 14.909], [4.632, 4.619, 18.831], [6.874, 9.14, 17.266], [5.351, 9.343, 12.75], [9.371, 9.803, 14.723], [6.953, 10.427, 20.606], [2.292, 4.271, 17.593], [4.716, 1.276, 20.508], [4.067, 3.018, 12.983], [3.145, 5.736, 16.891], [5.881, 10.287, 17.979]]}, "run_times": ["melt and quench of 2 cells with the learned potential PET-MAD, 64 runs (175 atoms): 2,319 to 5,600 s each on 4 vCPUs (AMD EPYC, Intel Xeon).", "r²SCAN relaxation, 127 runs (175 atoms): 278 to 2,631 s each on 16 vCPUs (AMD EPYC, Intel Xeon).", "HSE06 single point, 4 runs (175 atoms): 526 to 1,227 s each on 16 vCPUs (AMD EPYC, Intel Xeon)."]}